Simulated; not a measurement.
{"film": "amorphous Ga₂O₃", "defect": "one added H", "method": "Plane-wave PAW DFT in VASP 6.6.1, with the potentials In_d, Ga_d_GW, Zn, O and H, at 450 eV, in a periodic amorphous cell of about 72 metal atoms, made self-consistent at the one k-point (¼, ¼, ¼). Each run begins with a rough one in PBEsol, which in a charged cell gives a BRMIX warning, as it starts from neutral atoms. Every run is a single point at a structure that r²SCAN relaxed in our DFT code, in a cell that a learned potential had quenched. A defect's structure is a minimum from a search about one site. It needn't be the lowest there, nor its charge the stable one. The cell has one defect for about 100 O, and a uniform background cancels any charge. Its O are matched to the perfect film's by the least movement, which also names any vacant site, and a distance from the defect is from the nearest of that site and its H. r²SCAN and LAK are meta-GGAs, and HSE06 is a screened hybrid. A quadrupole coupling, as NMR sees it, is C_Q = eQV_zz/h, where V_zz is the largest principal value in size of the electric field gradient at the nucleus, with the atoms at rest and no spin. η is that tensor's asymmetry, from 0 to 1, and near 1 the sign of C_Q means little. Q is 2.85783 for ²H, −25.58 for ¹⁷O, 772 for ¹¹⁵In, 107 for ⁷¹Ga and 122 for ⁶⁷Zn, in mb (Pyykkö, Mol. Phys. 116, 1328, 2018), the last good to 8%. The cores are frozen, so their polarisation is left out. The atoms described are any H, any hydroxyl's O, the nearest metal to any H on metal and, where electrons are trapped, the nearby metal or pair of metals whose spheres gain most s electrons in r²SCAN. Beside an H, those must also match the metals that hold the electrons in our DFT code. If that leaves no O or no metal, the most changed one is added, which is that within 4 Å whose 1s level the defect moves most, up or down. In, Ga and Zn count as bonded to O within 2.65, 2.35 and 2.5 Å, and to H within 2.45, 2.2 and 2.25, and H to O within 1.3.", "film's_making": "The film is modelled by 8 cubic, periodic and stoichiometric cells of 180 atoms, with no surface and no hydrogen of their own. A learned potential cooled each from a melt, at 10 K/ps from 1,900 to 700 K, at no pressure. r²SCAN relaxed the cells to zero pressure, though a cube keeps a shear stress of about 1 GPa, and aged them: it put a vacancy (neutral, and +2) or a proton at each O, or a hydride beside each metal atom, relaxed, undid that and relaxed again, and kept any form that was over 0.04 eV lower with no O–O or metal–metal bond. A wider search can still find lower ones. A sputtered or ALD film isn't made so, and its structure may differ.", "known_errors": "Against PySCF's r²SCAN with all electrons in 11 small molecules, the gradients at In, Ga and Zn were on average 10 to 12% too small with the usual potentials, and 2 to 4% with semicore ones, which free the next s and p shells. With either they were about 4% too small at O, and 3% too large at H. In four cells of amorphous InGaZnO₄, semicore potentials raised In's by 10%, Ga's by 9% and Zn's by 4%. No value here is corrected for that. In five defects' cells with the usual potentials, a cutoff of 600 eV or four k-points moved an element's in r²SCAN by under 1% on average. No larger cell was tried, and no second code has repeated a film.", "lab_check": "Against seven measured couplings of Zn, Ga and O in crystalline oxides and hydroxides, r²SCAN's median miss was 20%, which misses our bar of 15%, LAK's 20% and HSE06's 18%. r²SCAN's were 20 to 26% too small at three Ga, 43% at the one Zn, and up to 17% too large at three O. With semicore potentials, which we tried afterwards, its median miss was 18%. We found none at In or H, or in a film.", "series": "Quadrupole couplings: added H atoms in amorphous Ga₂O₃", "cell": {"name": "cell 5, site 116", "atoms_with_no_defect": "Ga72 O108", "side_Å": 12.87, "film's_density_g/cm³": 5.26}, "charge": "−1", "hydrogen_is": "a hydroxyl", "atoms_within_4_Å_of_the_defect_or_described_below,_by_their_numbers_in_this_cell,_xyz_in_Å": "H 180: 0.00 0.00 0.00; O 178: -0.56 0.78 0.19; O 138: 0.17 -1.96 -0.24; Ga 35: -2.10 0.24 1.21; O 90: 1.76 -0.72 1.64; Ga 15: 0.30 2.18 1.26; Ga 0: 0.41 -1.98 1.79; O 116: -1.30 -1.31 2.16; Ga 9: 0.91 -1.93 -1.97; O 148: 2.42 -0.89 -1.41; O 173: -0.01 -0.67 -3.01; O 156: 0.38 1.13 2.85; O 162: 2.03 2.35 0.40; Ga 61: 3.02 -0.93 0.33; O 145: 1.88 1.65 -2.44; O 96: -3.47 -0.84 0.39; O 134: -3.15 1.67 0.40; Ga 36: 0.45 1.06 -3.44; O 140: -2.28 1.33 2.73; Ga 64: 1.92 0.08 3.37; Ga 33: 1.88 3.14 -1.29; Ga 25: -0.19 -3.91 -0.15; Ga 3: -3.06 -2.46 -0.36; Ga 46: -0.75 4.15 2.28", "about_this_form": ["Its H is bonded as at charge +1, and metals nearby trap the two further electrons. Except in Ga-rich films with no In, such forms nearly always lie over their site's form at +1 in HSE06, even with the Fermi level at the conduction edge.", "The film doesn't go back once this defect is undone, so its changes include a lasting rearrangement."], "nuclei": [{"nucleus": "²H of atom 180", "is": "a hydroxyl's H", "neighbours_(and_how_many_O_each_metal_has)": "nearest O at 0.976 and 1.99 Å; its O has Ga at 1.92 Å (5 O), Ga at 1.96 Å (3 O)", "C_Q_MHz": {"r²SCAN": 0.264, "LAK": 0.264, "HSE06": 0.265}, "η": {"r²SCAN": 0.05, "LAK": 0.05, "HSE06": 0.05}}, {"nucleus": "¹⁷O of atom 178", "is": "a hydroxyl's O", "neighbours_(and_how_many_O_each_metal_has)": "Ga at 1.92 Å (5 O), Ga at 1.96 Å (3 O); H at 0.976 Å", "from_the_defect_Å": 0.98, "in_the_perfect_film": "Ga at 1.76 Å (4 O), Ga at 1.83 Å (5 O)", "moved_from_there_Å": 0.21, "in_the_perfect_film_in_r²SCAN": {"C_Q_MHz": 5.75, "η": 0.8}, "C_Q_MHz": {"r²SCAN": 6.32, "LAK": 6.17, "HSE06": 6.4}, "η": {"r²SCAN": 0.84, "LAK": 0.93, "HSE06": 0.83}}, {"nucleus": "⁷¹Ga of atom 15", "is": "a metal with a share of the trapped electrons", "neighbours": "O at 1.90, 1.94 and 1.96 Å; nearest metal Ga at 2.45 Å", "from_the_defect_Å": 2.54, "in_the_perfect_film": "O at 1.76, 1.82, 1.86 and 2.14 Å; nearest metal Ga at 2.94 Å", "moved_from_there_Å": 0.86, "s_electrons_gained_in_r²SCAN": 0.1, "in_the_perfect_film_in_r²SCAN": {"C_Q_MHz": 39.5, "η": 0.65}, "C_Q_MHz": {"r²SCAN": -23.5, "LAK": -24.9, "HSE06": -24.6}, "η": {"r²SCAN": 0.84, "LAK": 0.8, "HSE06": 0.82}}, {"nucleus": "⁷¹Ga of atom 46", "is": "a metal with a share of the trapped electrons", "neighbours": "O at 1.81, 1.92 and 1.95 Å; nearest metal Ga at 2.45 Å", "from_the_defect_Å": 4.79, "in_the_perfect_film": "O at 1.76, 1.86, 1.88 and 1.91 Å; nearest metal Ga at 2.80 Å", "moved_from_there_Å": 0.35, "s_electrons_gained_in_r²SCAN": 0.07, "in_the_perfect_film_in_r²SCAN": {"C_Q_MHz": -24.6, "η": 0.6}, "C_Q_MHz": {"r²SCAN": 23.8, "LAK": 24.6, "HSE06": 25.0}, "η": {"r²SCAN": 0.68, "LAK": 0.61, "HSE06": 0.68}}], "other_atoms_within_4_Å": {"columns": "the atom (and its neighbours), its distance from the defect in Å, C_Q in MHz in the perfect film in r²SCAN, the same here in r²SCAN, LAK and HSE06, and η here in r²SCAN", "rows": ["O 138 (Ga3) 1.99 -4.79 -4.20 -3.98 -4.33 0.96", "Ga 35 (5 O) 2.43 -8.4 8.5 8.7 8.7 0.16", "O 90 (Ga3, was Ga4) 2.51 2.68 5.60 5.28 5.78 0.48", "Ga 0 (5 O) 2.70 -21.5 19.1 19.5 19.7 0.24", "O 116 (Ga3) 2.84 6.05 6.64 6.30 6.81 0.34", "Ga 9 (5 O) 2.90 -19.0 -15.4 -15.5 -16.0 0.47", "O 148 (Ga3) 2.94 6.21 6.18 5.77 6.39 0.15", "O 173 (Ga3) 3.09 5.87 5.47 5.11 5.66 0.49", "O 156 (Ga3) 3.09 5.98 5.81 5.50 5.95 0.42", "O 162 (Ga3) 3.13 6.97 6.77 6.45 6.95 0.21", "Ga 61 (4 O) 3.18 16.3 -8.4 -8.3 8.5 0.98", "O 145 (Ga3) 3.50 5.33 5.80 5.44 5.98 0.35", "O 96 (Ga3) 3.59 2.68 3.31 3.18 3.39 0.17", "O 134 (Ga3) 3.59 -5.70 -5.11 -4.83 -5.25 0.87", "Ga 36 (4 O) 3.63 11.8 7.8 7.7 7.9 0.62", "O 140 (Ga3) 3.80 5.76 5.11 4.82 5.24 0.31", "Ga 64 (5 O) 3.87 -19.6 16.0 16.3 16.5 0.36", "Ga 33 (4 O) 3.88 -16.1 15.4 15.5 15.9 0.89", "Ga 25 (5 O) 3.92 14.3 9.9 9.8 10.1 0.38", "Ga 3 (4 O) 3.94 27.6 27.3 27.4 28.5 0.15"]}, "run_times": ["r²SCAN ground state, with core levels and field gradients, in VASP, 2 runs (180 to 181 atoms): 680 to 764 s each on 16 vCPUs (AMD EPYC).", "LAK ground state, with core levels and field gradients, in VASP (181 atoms): 686 s on 16 vCPUs (AMD EPYC).", "HSE06 ground state, with core levels and field gradients, in VASP (181 atoms): 2,653 s on 16 vCPUs (AMD EPYC)."]}